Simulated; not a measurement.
{"property": "core-level binding energies and their shifts (XPS)", "surface": "bare GaN(10-10)", "species": "HBr (hydrogen bromide), adsorbed whole. Its Br is bonded to 1 Ga of the surface.", "structure_from": "r²SCAN+rVV10 in our DFT code relaxed it, after a search with a learned potential. It's the lowest structure found in which the adsorbate stays whole, but the search also met a lower product of a reaction. In that functional it lies at -0.64 eV from the clean slab and the free adsorbate.", "series": ["Core levels after adsorption of the hydrides of Ge, As, Se and Br on bare GaN(10-10), changing the element", "Core levels after adsorption of the hydrogen halides on bare GaN(10-10), changing the halogen", "Core levels after adsorption of HBr on the bare nonpolar faces of hexagonal semiconductors, changing the compound", "Core levels after adsorption of HBr on GaN(10-10), changing how the surface is ended"], "slab": "The slab was cut from the bulk crystal, with 4 bilayers and a bare, relaxed back. The lowest 2 are held. Here its cell has 48 Ga, 48 N, Br and H in all, on 0.99 nm², which makes 1.01 of the added species per nm².", "definition": "A binding energy is the energy that takes one electron out of that atom's core shell, with the other electrons relaxed and the nuclei held, as in the main line of an X-ray photoelectron spectrum (XPS). It counts from the clean face's vacuum level, with the substrate's own lines held where they are on the clean face, as spectra are aligned in practice. A measured spectrum counts from the sample's Fermi level, and so lies several eV lower, so it's the distances between the lines here, the substrate's included, that compare with one. A shift is this line less the other, so that a positive one is a higher binding energy. Its initial-state part is the change in the depth of the shell's Kohn–Sham level without a hole, and its final-state part is the rest, which is negative where the hole is better screened. Satellites, multiplets and vibrations are left out.", "method": "Plane-wave PAW DFT in VASP 6.6.1, in r²SCAN, HSE06 and PBEsol, all on that one structure, with a cutoff of 450 eV, real-space projectors, Gaussian smearing of 0.05 eV, the Γ point, and the Coulomb kernel cut off across the vacuum. The PAW files are Ga_d, N_GW, Br_GW and H. Each energy is the difference of two self-consistent total energies, with and without the hole (ΔSCF). The hole is spherical and has no spin, and the rest of the core is frozen. The runs have no spin. The electron leaves the slab. Our own classical correction turns the thin slab, with a hole in every cell, into a thick solid with one hole. It treats the hole as a charge in a layered dielectric (after Komsa and Pasquarello, Phys. Rev. Lett. 110, 095505, 2013), whose permittivity is the slab's own answer to a field in r²SCAN. With a hole the bands' fillings are held, with few or no empty bands, so VASP's warnings of too few bands and of their order are expected. The energy is minimised until a step gains under 3 meV, or for at most 16 steps (twice, if those still gain over 30), in PBEsol from the ground state's orbitals, and then in each other functional from the last one's. That aims at the state which grows out of the ground state, though where the hole pulls an empty level down, electrons can drift into it. Charges are Bader's, from critic2, and count the hole's own. They're only a rough guide to a shift, since a hole makes its atom's basin swell, and the border between two atoms of one element moves easily. So a species' gain of Bader electrons overstates what the hole draws from the slab, most of all where its atom is bonded to the surface. A bond here is a distance within about 0.4 Å of the sum of two covalent radii.", "scale": "The calculation gives only differences, so each functional is made to match one measured line of each element, which no shift depends on: Br 3d5/2 at 77.36 eV in HBr gas (as given by Beach, 1985); Ga 2p3/2 at 1116.4 eV from the Fermi level in gallium (as given by the X-Ray Data Booklet), with HSE06 made to match r²SCAN on GaMe3 gas instead; N 1s at 405.52 eV in NH3 gas (as given by Jana and Herbert, 2023). ", "known_errors": "Our lab check was on OH, water and small molecules on oxides, half of them on TiO₂. r²SCAN missed 14 measured shifts between two lines of one element in one sample by 0.30 eV on average, or 11% of their mean size (HSE06 by 0.31 eV and PBEsol by 0.29 eV), and by 1.1 at most, and had the right sign in 14 of the 14 of 0.2 eV or more. It missed 4 distances between lines of unlike elements by 0.34 eV on average, or 0.16% (HSE06 by 0.26 eV and PBEsol by 0.53 eV), and by 0.5 at most. That met our own marks. It had no case like this one, with such a species on this sort of substrate, so these values' errors may be larger. The scale of Ga is set in a metallic crystal, and carries over to other materials less well. On such scales r²SCAN's binding energies of gases were off from measurements by -0.1 to +0.1 eV for Sn, -1.2 to -0.3 eV for Ti, -1.1 to -0.3 eV for Cr, +0.3 to +0.4 eV for Fe and +0.2 to +0.9 eV for Co (at most 0.3%), and no other element was tested. A distance between such a line and another element's has that error too, and shifts between like compounds should be surer. On the molecules by which we chose the PAW files, r²SCAN's shifts differed on average from those of all-electron PySCF, whose whole core relaxes, by 0.08 eV for Br (3%; 4 molecules; 0.01 eV in the final-state part alone), 0.04 eV for Ga (2%; 4 molecules; 0.29 eV in the final-state part alone) and 0.04 eV for N (1%; 8 molecules; 0.02 eV in the final-state part alone). In tests on a few insulators and semiconductors, a line moved by 0.03 eV on average and 0.16 at most with the holes twice as far apart, at the same coverage (21 holes, in PBEsol); by 0.03 eV on average and 0.10 at most with a thicker slab (9 holes, in PBEsol); by 0.01 eV on average and 0.08 at most with a finer k-mesh (15 holes, in PBEsol); by 0.03 eV on average and 0.13 at most with a cutoff of 600 eV and exact projectors (9 holes, in r²SCAN). Between our thin slabs of one compound, the distance of the substrate's own lines from each other varies by up to about 0.4 eV (0.7 in SrTiO₃). No shift of a surface species from a free molecule was checked against measurements, and such a one also has the error of the face's vacuum level. The lines are for this coverage, and include the field of the species in the other cells. In three PBEsol tests outside metals, a quarter of the coverage moved a line by 0.14 to 0.37 eV, or 14 to 27% of the species' change to the vacuum level. A line also depends on its structure: bonds 0.02 Å shorter moved one molecule's Hf 4f by 0.22 eV.", "substrate": {"about": "Its own lines are of a hole on one atom near the clean slab's middle, which is only 5 Å under its outermost atoms, moved by their initial-state shifts to the mean of that element's atoms there.", "binding_energy_eV": {"Ga 2p3/2": {"r²SCAN": 1121.56, "HSE06": 1121.52, "PBEsol": 1121.49}, "N 1s": {"r²SCAN": 401.79, "HSE06": 401.79, "PBEsol": 402.08}}, "electronic_permittivity_in_the_slab's_middle_in_r²SCAN": 6.0, "change_of_the_vacuum_level_from_the_clean_face's_in_r²SCAN_eV": -0.59}, "lines": [{"line": "Br 3d5/2", "atom": "Br1", "which_is": "Br in HBr, bonded to H, and to Ga of the surface", "atoms_like_it_with_itself": 1, "bond_lengths_ang": {"H": [1.44], "surface Ga": [2.71]}, "height_over_the_clean_face's_outermost_heavy_atom_ang": 2.2, "binding_energy_eV": {"r²SCAN": 76.61, "HSE06": 76.65, "PBEsol": 76.47}, "shifts": [{"from": "free HBr's Br bonded to H", "eV": {"r²SCAN": -0.75, "HSE06": -0.71, "PBEsol": -0.89}, "initial-state_part_in_r²SCAN_eV": 1.48, "final-state_part_in_r²SCAN_eV": -2.23}], "in_r²SCAN": {"bader_charge_without_and_with_the_hole_e": [-0.08, 0.38], "species'_gain_of_bader_electrons_with_the_hole": 0.29, "correction_for_the_hole's_images_already_included_eV": 3.47}}, {"line": "Ga 2p3/2", "atom": "Ga2", "which_is": "surface Ga bonded to 3 N, and to Br of the species", "atoms_like_it_with_itself": 1, "bond_lengths_ang": {"N": [1.83, 1.91, 1.91], "species Br": [2.71]}, "height_over_the_clean_face's_outermost_heavy_atom_ang": -0.2, "binding_energy_eV": {"r²SCAN": 1122.15, "HSE06": 1122.16, "PBEsol": 1122.03}, "shifts": [{"from": "the substrate's own line", "eV": {"r²SCAN": 0.59, "HSE06": 0.65, "PBEsol": 0.54}, "initial-state_part_in_r²SCAN_eV": 0.55, "final-state_part_in_r²SCAN_eV": 0.04}], "in_r²SCAN": {"bader_charge_without_and_with_the_hole_e": [1.53, 1.8], "correction_for_the_hole's_images_already_included_eV": 3.08}}], "agreement_of_the_functionals": {"shifts_whose_sign_they_agree_on": 2, "shifts_whose_sign_they_disagree_on": 0, "their_mean_span": "0.14 eV, or 21% of the shifts' mean size"}, "clean_face's_top_atoms'_binding_energies_in_r²SCAN_eV": ["Ga bonded to 3 N, 0.3 Å deep: 1122.21", "Ga bonded to 4 N, 0.8 Å deep: 1121.22"], "structure": {"about": "In Å, with z along the outward normal. The atoms with lines are numbered, and the rest of the species and the slab's nearest atoms follow.", "cell_ang": [[10.845, 0.0, 0.0], [-4.937, 9.095, 0.0], [0.0, 0.0, 23.0]], "atoms": ["Br1 0.00 0.00 0.00", "Ga2 -0.61 1.12 -2.40", "H -0.59 1.08 0.75", "N -1.48 2.72 -2.20", "N -1.63 -0.33 -3.13", "N 1.16 1.19 -3.13", "Ga -3.16 2.51 -3.02", "Ga -0.38 4.01 -3.02", "N 0.99 -1.82 -2.21", "Ga -1.95 0.27 -5.00", "Ga 0.83 1.78 -5.00", "Ga 2.17 2.66 -2.49", "Ga -3.41 -0.37 -2.49", "Ga -0.71 -2.03 -3.03", "Ga 2.09 -0.51 -3.03", "N -2.88 1.97 -4.95", "N -0.09 3.48 -4.95", "N -0.24 0.44 -5.88"]}, "run_times": ["the ground state of a slab in VASP, in PBEsol and then r²SCAN and then HSE06, with its answer to a field (98 atoms): 2,551 s on 16 vCPUs (AMD EPYC).", "a core hole of a slab in VASP, in PBEsol and then r²SCAN and then HSE06, 2 runs (98 atoms): 1,122 to 1,294 s each on 16 vCPUs (AMD EPYC, Intel Xeon)."]}